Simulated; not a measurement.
{"series": "Co(tmeda)Cl2* → Co(CH3N(CH3)CH2CHN(CH3)CH3)Cl2* + H* (tmeda is tetramethylethylenediamine, C6H16N2), on the clean faces of conductors", "what_changes": "the face", "about": "These values are gathered from the members' own records, and the series may have further members that aren't given here. A pair of members is compared in the methods that have both. The methods disagree on it if two put it in opposite orders, each by more than any stated margin, and it's otherwise too close to tell if one is within that margin. Signs are counted likewise. A percentage is null where the mean size is within the margin. Agreement between methods doesn't show that they're right.", "quantities": [{"quantity": "the reaction's energy, in eV", "methods_and_checks": ["Plane-wave PAW DFT. rev-vdW-DF2 made the structures and vibrations, from starts that learned potentials proposed, and r²SCAN+rVV10, optB88-vdW and RPBE are single points on those structures. optB88-vdW is close kin to rev-vdW-DF2, so their agreement shows little, and RPBE has no dispersion, so it binds large fragments too weakly. A star marks what is adsorbed. Each fragment is alone in its cell on a clean face, where a film that grows is crowded and rough. Energies are electronic, with no zero-point energy unless they say so. Against 9 binding energies of H, O and small molecules on Ru, Rh and Ir, derived from measurements, the mean absolute error was 0.33 eV (29% of the mean size) in rev-vdW-DF2, 0.49 (43%) in r²SCAN+rVV10, 0.33 (29%) in optB88-vdW and 0.29 (25%) in RPBE. In rev-vdW-DF2, all of them were too strong. RPBE's error is mostly that of NH₃ and two alkanes, which it binds too weakly or not at all. In rev-vdW-DF2, 7 differences between them of over 0.2 eV (0.61 on average) were 25% off, and 100% had the right sign. So rev-vdW-DF2 missed our pass mark (0.2 eV and 25%, with differences under 50% off and 85% right in sign). Trends between faces are barely tested. No measured case had a halogen, a precursor or a large ligand, or was on Mo or a compound. In all 26 whole reactions that were checked against tabulated enthalpies (of metal halides, carbonyls and RuO₄), all four methods put the way from the gaseous precursor to the film too far uphill, by a mean 1.6 to 1.9 eV a molecule (47% to 57% of the mean size). Their spread doesn't show this error, and how it's shared among the steps is unknown."], "members": [{"member": "Co(0001)", "note": "Co(tmeda)Cl2* is 1.76 eV higher in rev-vdW-DF2 in the lowest pose found with no bond past the usual limit.", "rev-vdW-DF2": 0.28, "r²SCAN+rVV10": 0.51, "optB88-vdW": 0.36, "RPBE": 0.78}, {"member": "CoAl(110)", "note": "Co(tmeda)Cl2* has a moment, but r²SCAN+rVV10 would make the whole slab a magnet. So that method ran without spin, and its energy includes rev-vdW-DF2's change with spin, of -0.65 eV. Co(tmeda)Cl2* has a moment in RPBE that differs from rev-vdW-DF2's by over 2 μB, so that energy may include the slab's own magnetism. Co(CH3N(CH3)CH2CHN(CH3)CH3)Cl2* has a moment, but r²SCAN+rVV10 would make the whole slab a magnet. So that method ran without spin, and its energy includes rev-vdW-DF2's change with spin, of -0.55 eV.", "rev-vdW-DF2": -0.69, "optB88-vdW": -0.56, "RPBE": -0.23}, {"member": "CoSi₂(110)", "rev-vdW-DF2": 0.02, "r²SCAN+rVV10": -0.13, "optB88-vdW": 0.12, "RPBE": 0.3}, {"member": "CoSi₂(111)", "note": "Co(CH3N(CH3)CH2CHN(CH3)CH3)Cl2* is 0.41 eV higher in rev-vdW-DF2 in the lowest pose found with no bond past the usual limit.", "rev-vdW-DF2": -0.25, "r²SCAN+rVV10": 0.13, "optB88-vdW": -0.04, "RPBE": 0.11}]}, {"quantity": "the barrier, as the rise from the reactants to the highest of them, the top and the products, in eV", "methods_and_checks": ["Plane-wave PAW DFT. rev-vdW-DF2 made the structures and vibrations, from starts that learned potentials proposed, and r²SCAN+rVV10, optB88-vdW and RPBE are single points on those structures. optB88-vdW is close kin to rev-vdW-DF2, so their agreement shows little, and RPBE has no dispersion, so it binds large fragments too weakly. A star marks what is adsorbed. Each fragment is alone in its cell on a clean face, where a film that grows is crowded and rough. Energies are electronic, with no zero-point energy unless they say so. Against 15 barriers of small molecules on Ru, Rh, Ir and NiAl, derived from measurements (three are those of functionals that match molecular beams, one of them RPBE), the mean absolute error was 0.41 eV (46% of the mean size) in rev-vdW-DF2, 0.50 (55%) in r²SCAN+rVV10, 0.35 (39%) in optB88-vdW and 0.16 (18%) in RPBE. On average rev-vdW-DF2 put the 7 from the gas 0.56 eV (77%) too low, the 5 splittings on the surface 0.29 eV (31%) too low and the 3 recombinations 0.28 eV (22%) too high. In rev-vdW-DF2, 29 differences between them of over 0.2 eV (0.87 on average) were 58% off, and 86% had the right sign. So rev-vdW-DF2 missed our pass mark (0.2 eV and 25%, with differences under 50% off and 85% right in sign). RPBE met it. Trends between faces are barely tested. No measured case had a halogen, a precursor or a large ligand, or was on Mo or a silicide. In all 26 whole reactions that were checked against tabulated enthalpies (of metal halides, carbonyls and RuO₄), all four methods put the way from the gaseous precursor to the film too far uphill, by a mean 1.6 to 1.9 eV a molecule (47% to 57% of the mean size). Their spread doesn't show this error, and how it's shared among the steps is unknown."], "members": [{"member": "Co(0001)", "note": "Further bonds part past its top. Co(tmeda)Cl2* is 1.76 eV higher in rev-vdW-DF2 in the lowest pose found with no bond past the usual limit. The top changes the cell's moment by -0.8 μB in rev-vdW-DF2, but by +2.6 in r²SCAN+rVV10, so their magnetic states may differ. On PET-MAD the molecule broke as it landed in 44 of 112 tries, so it probably also has a faster way to split than this one.", "r²SCAN+rVV10": 3.34, "optB88-vdW": 2.76, "RPBE": 3.27}, {"member": "CoAl(110)", "note": "Co(tmeda)Cl2* has a moment, but r²SCAN+rVV10 would make the whole slab a magnet. So that method ran without spin, and its energy includes rev-vdW-DF2's change with spin, of -0.65 eV. Co(tmeda)Cl2* has a moment in RPBE that differs from rev-vdW-DF2's by over 2 μB, so that energy may include the slab's own magnetism. Co(CH3N(CH3)CH2CHN(CH3)CH3)Cl2* has a moment, but r²SCAN+rVV10 would make the whole slab a magnet. So that method ran without spin, and its energy includes rev-vdW-DF2's change with spin, of -0.55 eV. The top has a moment, but r²SCAN+rVV10 would make the whole slab a magnet. So that method ran without spin, and its energy includes rev-vdW-DF2's change with spin, of -0.01 eV. ", "rev-vdW-DF2": 1.64, "optB88-vdW": 1.83, "RPBE": 2.38}, {"member": "CoSi₂(110)", "note": "Further bonds part past its top. ", "rev-vdW-DF2": 1.06, "r²SCAN+rVV10": 1.14, "optB88-vdW": 1.14, "RPBE": 0.77}, {"member": "CoSi₂(111)", "note": "On the lowest proposed path DFT couldn't converge this step's saddle, so the barrier is only an estimate, which may be too high or too low. Co(CH3N(CH3)CH2CHN(CH3)CH3)Cl2* is 0.41 eV higher in rev-vdW-DF2 in the lowest pose found with no bond past the usual limit. ", "rev-vdW-DF2": 0.76, "r²SCAN+rVV10": 1.46, "optB88-vdW": 0.93, "RPBE": 1.03}]}]}